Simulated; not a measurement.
{"step": "Mo(N(CH3)2)4* + H* → Mo(N(CH3)2)3* + HN(CH3)2*", "face": "Mo₅Si₃(110)", "about": "Part of a network of reactions for the thermal atomic layer deposition of Mo5Si3 on itself. The slab was cut from the crystal at rev-vdW-DF2's lattice (a = 9.661, c = 4.905 Å), and is 6.8 Å thick, with its lowest 39% of atoms held and Si outermost. In rev-vdW-DF2 it had the lowest surface energy of 18 endings of 3 low-index faces that aren't polar, each in its smallest cell, at chemical potentials midway between those of the film's equilibria with its two neighbouring solids. In rev-vdW-DF2's tests of this slab with Cl, CO and an adatom, a finer k-mesh than the energies' moved an energy of adsorption by up to 0.01 eV (0.7%), a wider cell (where the site was the same) by 0.010 eV (0.5%), and more held layers by 0.11 eV (5.8%), where the percentages are of those energies' mean size.", "method": "Plane-wave PAW DFT in our DFT code. rev-vdW-DF2 made the structures and vibrations, from starts that learned potentials proposed, and r²SCAN+rVV10, optB88-vdW and RPBE are single points on those structures. optB88-vdW is close kin to rev-vdW-DF2, so their agreement shows little, and RPBE has no dispersion, so it binds large fragments too weakly. A star marks what is adsorbed. Each fragment is alone in its cell on a clean face, where a film that grows is crowded and rough. Energies are electronic, with no zero-point energy unless they say so. The slab is Mo50Si40, with its lowest 35 atoms held, in a cell of 1.68 nm² by 25 Å, with a dipole correction. Its k-mesh is 2×2 shifted for structures and 3×3 shifted for energies, which are extrapolated from a Gaussian smearing of 0.2 eV. Each energy had a search for lower electronic states. rev-vdW-DF2's also tested for a magnet, and the other methods have spin only where it found one. Wavenumbers are with the slab held still, so by the reduced mass the stretch of a bond to one of its atoms is too low, by up to about half where that atom is much the lighter. Reactants and products are each at their lowest found, and apart, from runs that aren't among those timed here. For a metal complex that any cycle doses, a whole silane, H2, O2, O3 and N2O, that is only among the forms in which it lands from the gas. Atoms count as bonded within 1.22 times the sum of their covalent radii plus 0.1 Å, and hollows of different stacking aren't told apart.", "search": "The learned potential PET-MAD began 36 scans and 80 guesses with the bonds half made, and refined the lowest, which it also tried at 24 other places. Another learned potential climbed from 32 copies of the lowest tops. DFT tried 3 of the lowest paths, and a lower one may exist. Moves between sites and conformers are taken to be faster than the step. One calculator jumped between all these structures, which is the likely cause of any warning on its trajectory's energy.", "known_errors": ["Against 15 barriers of small molecules on Ru, Rh, Ir and NiAl, derived from measurements (three are those of functionals that match molecular beams, one of them RPBE), the mean absolute error was 0.41 eV (46% of the mean size) in rev-vdW-DF2, 0.50 (55%) in r²SCAN+rVV10, 0.35 (39%) in optB88-vdW and 0.16 (18%) in RPBE. On average rev-vdW-DF2 put the 7 from the gas 0.56 eV (77%) too low, the 5 splittings on the surface 0.29 eV (31%) too low and the 3 recombinations 0.28 eV (22%) too high. In rev-vdW-DF2, 29 differences between them of over 0.2 eV (0.87 on average) were 58% off, and 86% had the right sign. So rev-vdW-DF2 missed our pass mark (0.2 eV and 25%, with differences under 50% off and 85% right in sign). RPBE met it. Trends between faces are barely tested. No measured case had a halogen, a precursor or a large ligand, or was on Mo or a silicide.", "In all 26 whole reactions that were checked against tabulated enthalpies (of metal halides, carbonyls and RuO₄), all four methods put the way from the gaseous precursor to the film too far uphill, by a mean 1.6 to 1.9 eV a molecule (47% to 57% of the mean size). Their spread doesn't show this error, and how it's shared among the steps is unknown.", "A random 162 steps were searched again on PET-MAD alone, about three times as hard and from another seed. In rev-vdW-DF2 its top was over 0.1 eV lower (about 14% of a typical barrier) in 24, and that much higher in 11. Only 10 of the lower ones were converged saddles that lead to the products, and those were at most 0.5 eV lower.", "As a test of the program alone, VASP made r²SCAN+rVV10 single points on the same structures for 1099 steps of smaller fragments without spin. Its barriers differed from our DFT code's by a mean 0.004 eV (0.6% of their mean size), and by at most 0.03."], "outcome": "The top is a saddle that was converged on DFT's forces, with a negative curvature along its mode. DFT relaxations from its two sides gave the structures before and after it. Those could stop at 0.05 eV/Å, so either may be a shelf and no true minimum.", "reaction_energy_eV": {"rev-vdW-DF2": -0.86, "r²SCAN+rVV10": -0.82, "optB88-vdW": -0.63, "RPBE": -0.25, "range": "0.61 eV, 95% of their mean size (0.23 eV without RPBE)", "signs": "agree"}, "in_rev-vdW-DF2": {"apart": {"Mo(N(CH3)2)4*": "Mo to 1 Si; N to 1 Si (×2)", "H*": "H to 2 Mo", "Mo(N(CH3)2)3*": "Mo to 3 Mo and 3 Si; C to 1 Mo; H to 1 Mo (×2); N to 1 Mo (×2)", "HN(CH3)2*": "N to 1 Mo"}, "along_the_path": {"before": {"eV_against_the_top_on_the_structures_mesh": -0.16, "parting_Mo1–N24_Å": 2.11, "forming_N24–H38_Å": 2.1, "bonded": "Mo to 3 Mo and 3 Si; N to 1 Mo (×2); C to 1 Mo; H to 1 Mo (×2); H to 1 Si"}, "top": {"eV_against_the_top_on_the_structures_mesh": 0.0, "parting_Mo1–N24_Å": 2.3, "forming_N24–H38_Å": 1.62, "bonded": "Mo to 3 Mo and 3 Si; N to 1 Mo (×2); H to 1 Mo (×2); H to 1 Si"}, "after": {"eV_against_the_top_on_the_structures_mesh": -2.28, "parting_Mo1–N24_Å": 5.44, "forming_N24–H38_Å": 1.03, "bonded": "Mo to 3 Mo and 3 Si; N to 1 Mo (×2); H to 1 Mo (×2); C to 1 Mo"}}, "at_the_top": {"bonds_to_the_slab_Å": {"Mo1–Si(s)": [2.59, 2.68, 2.78], "Mo1–Mo(s)": [3.13, 3.25, 3.33], "N6–Mo(s)": [2.18], "H8–Mo(s)": [2.05], "H13–Mo(s)": [2.03], "N15–Mo(s)": [2.18], "H38–Si(s)": [1.78]}, "own_bonds_Å": {"Mo1–N6": 2.32, "C2–N6": 1.48, "N6–C7": 1.46, "Mo1–N15": 2.44, "C11–N15": 1.45, "N15–C16": 1.48, "Mo1–N24": 2.3, "C20–N24": 1.46, "N24–C25": 1.45, "Mo1–N33": 2.09, "C29–N33": 1.45, "N33–C34": 1.46, "Mo1–H38": 1.85}, "bader_charge_e": -0.57, "bader_charges_e": {"Mo1": 1.32, "C2": 0.3, "N6": -1.05, "C7": 0.27, "C11": 0.28, "N15": -1.05, "C16": 0.3, "C20": 0.33, "N24": -0.96, "C25": 0.33, "C29": 0.33, "N33": -1.02, "C34": 0.32}, "work_function_eV": {"clean": 4.94, "with_it": 4.04}, "d_band_centre_of_the_bonded_atoms_when_clean_eV": -0.34, "largest_move_of_a_slab_atom_Å": 0.21, "wavenumbers_cm-1": "805i 68 78 87 108 112 130 132 149 172 173 194 207 217 235 239 256 259 273 282 294 298 303 310 321 328 335 351 356 388 401 432 443 453 467 489 495 537 554 593 893 897 900 906 924 973 986 1011 1014 1052 1054 1055 1059 1065 1072 1077 1093 1107 1110 1115 1127 1146 1154 1181 1189 1311 1313 1315 1364 1374 1376 1379 1381 1392 1393 1397 1400 1412 1414 1418 1425 1427 1434 1439 1447 1456 1458 1466 1518 1536 2615 2623 2798 2832 2836 2839 2854 2862 2880 2892 2892 2896 2904 2910 2929 2939 2953 2955 2968 3009 3015 3049 3060 3068"}}, "notes": ["Whatever has over nine atoms other than H is in a wider cell than the rest. Each energy is taken against its own cell's clean slab."], "run_times": ["a search for a fragment's poses with the learned potential PET-MAD (127 atoms): 1,996 s on 16 vCPUs (Intel Xeon).", "a search for a step's saddles with the learned potential PET-MAD (128 atoms): 6,669 s on 16 vCPUs (Intel Xeon).", "rev-vdW-DF2 search for a saddle and its ends in our DFT code, with the learned potential PET-MAD choosing the steps (128 atoms): 4,368 s on 16 vCPUs (AMD EPYC).", "rev-vdW-DF2 relaxation of a slab in our DFT code (90 atoms): 49 s on 16 vCPUs (AMD EPYC).", "rev-vdW-DF2 single point on a slab in our DFT code, with a search for lower electronic states, 3 runs (90 to 128 atoms): 79 to 846 s each on 16 vCPUs (AMD EPYC, Intel Xeon).", "r²SCAN+rVV10 single point on a slab in our DFT code, with a search for lower electronic states, 2 runs (90 to 128 atoms): 182 to 478 s each on 16 vCPUs (AMD EPYC, Intel Xeon).", "optB88-vdW single point on a slab in our DFT code, with a search for lower electronic states, 2 runs (90 to 128 atoms): 106 to 248 s each on 16 vCPUs (AMD EPYC, Intel Xeon).", "RPBE single point on a slab in our DFT code, with a search for lower electronic states, 2 runs (90 to 128 atoms): 86 to 106 s each on 16 vCPUs (AMD EPYC).", "searches for saddles and their ends with a learned potential, and not DFT (128 atoms): 10 s on one shared H100.", "rev-vdW-DF2 force constants of an adsorbate by finite differences in our DFT code, 7 runs (128 atoms): 655 to 2,178 s each on 16 vCPUs (AMD EPYC, Intel Xeon)."]}